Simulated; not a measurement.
{"formula": "IrSb2", "space_group": "P2_1/c", "property": "point defect", "of": {"defect": "Sn on Sb's site", "site": ["Sb", "4e", 0.3505, 0.1338, 0.6223]}, "method": {"name": "HSE06 supercell at one k-point, with the atoms held where r²SCAN left them after a search in PBEsol, and corrected for its size", "program": "VASP 6.6.1, with our DFT code for the band gap and the permittivities, and pydefect 0.10.1 for the correction", "known_error": "Only two deep acceptors' levels were checked, which were 0.06 and 0.13 eV deeper than measured."}, "notes": ["Charges from +1 to −1 were calculated, in a supercell of 48 atoms whose images lie 9.8 Å apart. There, at one mean-value k-point, away from Γ, VASP relaxed nine defect structures with PBEsol, and then, with r²SCAN, the best at each charge that the defect held. A relaxation stops, often at its first step in the second functional, once it is predicted to gain under 4 meV more in the first or 8 meV in the second, and that gain is counted. One that runs out of steps may have up to 50 meV left. The size correction (after Kumagai and Oba) uses a static permittivity of 29 to 31 by axis. Of two sites it is on the one that is lowest at a charge of −1, by 0.01 eV in PBEsol. Its other charges were started only there, and on another site its levels may differ.", "This method can miss carriers that trap themselves on low-spin Co in its oxides, so it may miss one on Ir here, and a shallow level may in truth be deep.", "Only the nearest neighbours are listed, so longer bonds may be left out.", "A shallow level's depth isn't the hybrid's own, since the model takes its mass and permittivity from the study in r²SCAN."], "caution": "Some of these results are doubtful; see the notes after them.", "structure": {"cell": {"a": 6.647, "b": 6.594, "c": 6.746, "beta": 114.76}, "sites": [["Ir", "4e", 0.2287, 0.0007, 0.21], ["Sb", "4e", 0.1555, 0.6372, 0.3225], ["Sb", "4e", 0.3505, 0.1338, 0.6223]], "relaxed_in": "r²SCAN", "starting_structure": "a calculated one from the Materials Project"}, "values": {"host_band_gap_eV": 0.76, "stable_charges": [0, -1], "transition_levels": [{"charges": "0/-1", "above_valence_band_eV": 0.0, "below_conduction_band_eV": 0.76, "kind": "shallow acceptor"}]}, "ground_state": {"method": "r²SCAN", "program": "our DFT code", "energy_above_hull_meV_per_atom": 0, "magnetic_order": "none"}, "notes_on_the_results": {"notes": ["VASP then ran HSE06 on two of the defect's structures and on the perfect cell, with the atoms held. Those are the states that were stable in r²SCAN or might become so, and the hybrid hasn't tested any other charge. The valence-band top is the perfect cell's highest level, moved by r²SCAN's step from its k-point to the true top, and the gap of 0.8 eV is HSE06's by our DFT code. These values leave out spin–orbit coupling, which widens the ground state's gap by 0.04 eV.", "As the Fermi level rises through the gap, the defect's charge goes from 0 to −1. (0/−1) is shallow: no deeper state of its hole was found, and a hydrogen-like model with a calculated band mass of 0.29 free-electron masses binds it by under 0.01 eV. No positive state was found to be stable in the gap.", "Counting from the valence-band top, the study from r²SCAN's energies, in the same gap, has (0/−1) shallow, under 0.01 eV from the valence-band top by a hydrogen-like model.", "At a charge of −1, it has 3 Ir at 2.68 to 2.74 Å and 1 Sb at 2.86 Å, where Sb had 3 Ir at 2.69 Å and 1 Sb at 2.86 Å.", "In HSE06 some of the charge is in a band at a charge of 0, so that state is left out.", "These further numbers aren't settled. A state at a charge of 0 isn't counted, since some of the charge is in a band. If it is counted, then by HSE06's own states, at 0 and −1, (0/−1) lies 0.13 eV above the valence-band top. The energy of so spread a hole depends on the cell. At its one k-point, the perfect crystal's highest filled level lies 0.11 eV below the valence-band top, and the hole gains up to 0.12 eV by exchange with itself.", "The remaining notes are on the crystal's structure and ground state.", "An estimate puts this formula's other structure higher. It rests on a stored DFT result in ABINIT's r²SCAN, shifted by a fit to the scale of our DFT code's r²SCAN. Only the shift depends on a structure that a learned potential relaxed.", "Without spin–orbit coupling, a narrow gap in r²SCAN of a compound of Sb, Te, Hg or Tl can be too wide as well as too narrow."]}, "run_times": {"this_property": ["Our DFT code, r²SCAN single point (12 atoms, 32 k-points): 9 s on 4 vCPUs (AMD EPYC).", "Our DFT code, HSE06 single point with band energies (12 atoms, 64 k-points, bands at 8 k-points): 5.0 min on 16 vCPUs (AMD EPYC).", "Our DFT code, r²SCAN single point with band energies (12 atoms, 72 k-points, bands at 4 k-points): 14 s on 4 vCPUs (AMD EPYC).", "Our DFT code, r²SCAN DFPT Γ-point phonons, permittivity and Born charges with their ground state (12 atoms, 96 k-points, 288-point k-mesh for the density and further k-points of its own for the field's response): 4.4 min on 16 vCPUs (AMD EPYC).", "pydefect, finite-size charge corrections, 9 runs: 2 to 3 s each on 4 vCPUs, summing to 22 s.", "Its runs, timed or not, include those on the perfect crystal, and the semilocal search for the defect's structures."]}}